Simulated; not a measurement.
{"formula": "Ta5Ga2As", "space_group": "Fmmm", "property": "relaxed structure and formation energy", "method": {"name": "r²SCAN", "program": "our DFT code", "known_error": "On alloys and other crystals with few anions or none in our tests, it missed measured formation enthalpies by 0.05 eV per atom and volumes by 1.5% on average. Its competing phases and elements may have used any of our builds. Put on one zero, their energies agreed within 0.13 meV per atom in nine of ten, but about one magnetic run in fifty ended in another state."}, "notes": ["A learned potential took the relaxation's first steps, and DFT finished it. No distortion of lower symmetry was looked for, except any that an order of spins or orbitals brings, so the crystal may be unstable against one.", "The values with spin–orbit coupling rest on a further run, with no atom moved. All the others leave it out. In our tests on six compounds, our DFT code and VASP differed by 0.01 eV per atom on average in the coupling's effect on the formation energy.", "The hull is built from a list of measured and predicted phases of these elements, in the same method. Most of those were relaxed by a learned potential and then loosely by DFT, which in a few left the potential's cell as it was.", "In our tests the cohesive energies of 22 transition metals missed by 0.4 eV per atom on average, and a compound carries its elements' errors in proportion.", "The states at the Fermi level are averaged over about 0.1 eV.", "A label such as Ta1 counts that element's sites, in the structure's order.", "Our list of phases has no other structure of this formula, so none was compared."], "structure": {"cell": {"a": 5.137, "b": 14.23, "c": 14.434}, "sites": [["Ta", "8g", 0.2505, 0, 0], ["Ta", "16m", 0, 0.1012, 0.3257], ["Ta", "16m", 0, 0.1783, 0.1008], ["Ga", "8f", 0.25, 0.25, 0.25], ["Ga", "8i", 0, 0, 0.1663], ["As", "8h", 0, 0.3342, 0]], "relaxed_in": "r²SCAN", "before_relaxation": {"source": "a calculated one, made by putting other elements into a structure from the Materials Project or the Crystallography Open Database and relaxing it with the learned potential PET-OMat", "space_group": "Fmmm", "cell": {"a": 5.183, "b": 14.314, "c": 14.502}, "sites": [["Ta", "8g", 0.2481, 0, 0], ["Ta", "16m", 0, 0.1015, 0.3262], ["Ta", "16m", 0, 0.1776, 0.1008], ["Ga", "8f", 0.25, 0.25, 0.25], ["Ga", "8i", 0, 0, 0.1681], ["As", "8h", 0, 0.3343, 0]]}}, "values": {"formation_energy_eV_per_atom": -0.393, "energy_above_hull_meV_per_atom": 17, "cohesive_energy_eV_per_atom": 6.43, "band_gap_eV": 0.0, "states_at_fermi_level_per_eV_per_atom": 0.57, "unenhanced_sommerfeld_coefficient_mJ_per_K2_per_mol_of_atoms": 1.34, "density_g_per_cm3": 14.09, "volume_Å3_per_atom": 16.49, "magnetic_order": "none", "formation_energy_with_spin_orbit_eV_per_atom": -0.405, "band_gap_with_spin_orbit_eV": 0.0, "states_at_fermi_level_with_spin_orbit_per_eV_per_atom": 0.5, "dimensions_of_bonding": 3, "is_polar": false, "nearest_neighbours_Å": {"Ta–Ta": 2.56, "Ga–Ga": 2.57, "Ta–As": 2.65, "Ta–Ga": 2.71}, "neighbours": {"Ta1": "10 Ta (2 at 2.56 to 2.57 and 8 at 3.17 to 3.20 Å), 2 As at 2.68 Å and 2 Ga at 2.72 Å", "Ta2": "1 As at 2.68 Å, 5 Ga (3 at 2.71 and 2 at 2.95 Å) and 9 Ta at 2.88 to 3.43 Å", "Ta3": "3 As (1 at 2.65 and 2 at 2.96 Å), 3 Ga at 2.71 Å and 9 Ta at 2.91 to 3.43 Å", "Ga1": "2 Ga at 2.57 Å and 8 Ta at 2.71 Å", "Ga2": "10 Ta (4 at 2.71, 2 at 2.72 and 4 at 2.95 Å)", "As": "10 Ta (2 at 2.65, 4 at 2.68 and 4 at 2.96 Å)"}, "lowest_mixture_of_other_formulas": [{"formula": "Ta3Ga2", "space_group": "P4/mbm", "share_of_atoms": 0.625, "formation_energy_eV_per_atom": -0.364, "structure_is_from": "the Materials Project"}, {"formula": "Ta3As", "space_group": "P4_2/n", "share_of_atoms": 0.214, "formation_energy_eV_per_atom": -0.402, "structure_is_from": "the Materials Project"}, {"formula": "Ta5As4", "space_group": "I4/m", "share_of_atoms": 0.161, "formation_energy_eV_per_atom": -0.597, "structure_is_from": "the Materials Project"}], "energy_above_that_mixture_meV_per_atom": 17}, "notes_on_the_results": {"notes": ["Through its 2 As, Ta1 shares an edge with 1 Ta, and corners with 16 Ta (Ta–As–Ta 69 to 137°). Through its 1 As, Ta2 shares corners with 9 Ta (Ta–As–Ta 64 to 143°). Through its 3 As, Ta3 shares a face with 1 Ta, edges with 4 Ta, and corners with 16 Ta (Ta–As–Ta 64 to 173°). That count leaves out Ga.", "The formation energy is relative to bcc Ta, α-Ga and black As (not its usual form).", "No lower state came from starting with parallel or opposed spins."]}, "run_times": {"relaxation_and_ground_state": ["The learned potential PET-MAD, first guess at the structure, which DFT may not use (16 atoms): 14 s on 4 vCPUs (Intel Xeon).", "Our DFT code, r²SCAN single point, 2 runs (16 atoms): 17 s (160 k-points, light settings) and 19 s (45 k-points, spin-polarised) on 4 vCPUs (AMD EPYC).", "Our DFT code, r²SCAN single point, 10 runs (16 atoms): from 12 s to 18 s (both of those: 160 k-points, spin-polarised, light settings) on 16 vCPUs (AMD EPYC), summing to 2.5 min.", "Our DFT code, r²SCAN relaxation (16 atoms, 160 k-points, 6 steps): 15 s on 16 vCPUs (AMD EPYC).", "Our DFT code, r²SCAN single point with band energies (16 atoms, 160 k-points, bands at 186 k-points): 26 s on 16 vCPUs (AMD EPYC).", "Our DFT code, r²SCAN single point with density of states (16 atoms, 81 k-points, 648-point k-mesh for the density of states): 15 s on 16 vCPUs (AMD EPYC).", "Our DFT code, r²SCAN+SOC single point with density of states (16 atoms, 81 k-points, 648-point k-mesh for the density of states): 45 s on 16 vCPUs (AMD EPYC).", "Together these used 70 vCPU-minutes."]}}